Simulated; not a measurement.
{"formula": "MgCrAu6", "space_group": "P4/mmm", "property": "magnetocrystalline anisotropy and orbital moments", "method": {"name": "r²SCAN with spin–orbit coupling, in the projected form, by second variation, summed by tetrahedra", "program": "dft", "known_error": "On 20 ferromagnetic metals in our tests, given their measured structures and orders, it had the measured easy direction for 16 and the anisotropy constant within a factor of two for 10, but another order can reverse its sign. r²SCAN has no unique form for spins that can tilt. On 60 random magnets with small cells, in the DFT code but with smearing, older PAW data and coarser k-meshes, the spin–orbit part in its multicollinear form, which we trust less, differed from the projected form's by a median of 21%, and had the other sign for 6. In the projected form, second variation came within 10% of self-consistent runs for 56 of the 58 of those that had both."}, "notes": ["The anisotropy field is 2K/M, the magnetic hardness is √(K/μ₀M²), and the bound on the energy product is for a coercivity as large as that field.", "With so heavy an element, second variation can be a third off a self-consistent result.", "The anisotropy is for 0 K, and includes the dipolar energy. We haven't tested the orbital moments against measurements.", "An element's sites are numbered as they come in the structure.", "The remaining notes are on the crystal's structure and ground state.", "r²SCAN puts the magnetic metals Cr, Fe and Co too low in energy beside many of their compounds, so one that has been made can seem unstable, most of all where that element is among its competing phases.", "r²SCAN can give a metal moments that are too large, or that the real one lacks, and can choose the wrong order."], "caution": "The crystal's structure or ground state is in some doubt; see the notes after the results.", "structure": {"cell": {"a": 4.093, "c": 8.215}, "sites": [["Mg", "1a", 0, 0, 0], ["Cr", "1b", 0, 0, 0.5], ["Au", "1c", 0.5, 0.5, 0], ["Au", "1d", 0.5, 0.5, 0.5], ["Au", "4i", 0, 0.5, 0.2509]], "relaxed_in": "r²SCAN", "starting_structure": "a calculated one from the Alexandria database"}, "values": {"anisotropy_constant_MJ_per_m3": 0.49, "anisotropy_energy_meV_per_magnetic_atom": 0.42, "easy_axis": "c", "direction_is_clear_of_the_k_point_error": true, "anisotropy_field_T": 3.2, "magnetic_hardness_parameter": 2.06, "bound_on_the_energy_product_kJ_per_m3": 29, "spin_magnetisation_T": 0.38, "orbital_moments_μB": {"spins along c": {"Cr": -0.03, "Au1": 0.003, "Au2": 0.006, "Au3": 0.012}, "spins along a": {"Cr": -0.026, "Au1": 0.007, "Au2": 0.012, "Au3": 0.008}}}, "ground_state": {"method": "r²SCAN", "program": "dft", "energy_above_hull_meV_per_atom": 33, "magnetic_order": "ferromagnetic", "kind_of_order_is_decided_in_this_method": false}, "notes_on_the_results": {"notes": ["Spin–orbit coupling is added to the collinear state by second variation. In r²SCAN the spin moments within atomic spheres are Cr 3.92, Au2 0.06, Au3 0.05 μB.", "The easy axis is c. Spins at right angles to it, along a, cost 0.42 meV per magnetic atom more, so K = 0.49 MJ/m³, to within about 0.05 from the k-points and how they are summed.", "In meV per magnetic atom, the energy along a less that along c is made of +0.46 from spin–orbit coupling in second variation with smearing, +0.01 from removing the smearing and −0.05 from the dipolar fields between the atoms (without a sample's shape). Half the change in each element's spin–orbit energy is Mg +0.00, Cr +0.06, Au +0.41. That splits what two elements cause together equally between them, and would add up to the first part if second order were exact.", "Orbital moments are means over a site's atoms, projected on orthogonalised (Löwdin) atomic orbitals, in second variation, and positive where parallel to the atom's spin.", "The dipolar part is summed over the spin density of the run without spin–orbit coupling. It leaves out each atom's field on itself, taking an atom to be all the points that lie nearest to it.", "In its projected form, r²SCAN sees the spin density only along the direction that is being tested, so a tilt of the spins away from that direction has no exchange field.", "The finest k-mesh has 10,935 points. The directions' energies are summed on it by tetrahedra, which have no smearing but converge more slowly with the k-mesh. The density, the spin and orbital moments and the elements' shares have a Gaussian smearing of 0.1 eV. The PAW data and the cutoff, of 528 eV, are the defaults of the DFT code.", "The remaining notes are on the crystal's structure and ground state.", "The magnetic order is undecided, since the lowest states are too close to rank with confidence."]}, "run_times": {"this_property": ["r²SCAN single point (8 atoms, 405 k-points, spin-polarised): 22 s on 4 vCPUs (Intel Xeon).", "NumPy and SciPy, dipolar sum over the spin density: 5 s on 4 vCPUs (Intel Xeon).", "r²SCAN single point with force-theorem magnetic anisotropy, continued from the converged state, 2 runs (8 atoms, 405 k-points, spin-polarised): 4.1 min (3,240-point k-mesh for the non-self-consistent bands) and 9.9 min (10,935-point k-mesh for the non-self-consistent bands) on 4 vCPUs (Intel Xeon).", "Together these used 58 vCPU-minutes."]}}